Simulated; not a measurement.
{"formula": "Sr2Hf7O16", "space_group": "R-3", "property": "lattice thermal conductivity", "of": {"temperature_K": 600}, "method": {"name": "the phonons' Boltzmann equation with three-phonon, four-phonon and isotope scattering, and wave-like tunnelling between branches, on forces from r²SCAN", "program": "The DFT code, phono3py 4.13 and FourPhonon 1.3, with our own scripts for the force constants", "known_error": "In our test of r²SCAN near 300 K on 7 crystals with such strongly damped phonons, it was typically a factor of 1.4 from the measured value, and mostly too low."}, "notes": ["The crystal is taken as perfectly ordered, and any mixing of its elements on one kind of site, as in a solid solution, would usually lower the conductivity, and greatly if their masses differ widely.", "The conductivity is a mean over directions, for the perfect lattice as it is at 0 K, whether or not that survives to this temperature.", "The force constants were fitted to the forces in 56 randomly displaced supercells, with Born charges found by perturbation theory with r²SCAN.", "The strongest bonds set the cubic forces' share, which says little of a loosely held atom.", "The carriers' medians are weighted by the heat that each mode carries, and that of the free path needn't be the product of the other two. These medians follow whichever modes still carry the heat, so more scattering can raise them.", "Branches are counted from the lowest at each wavevector.", "The phonons' mesh has 225 wavevectors, and a listed mode's share of the heat is that of all its equivalent wavevectors together. The modes nearest Γ also stand for the longer waves that the mesh misses, so their shares, and those of the lowest frequencies, depend on the mesh.", "Tunnelling between branches is in the conductivity, and is left out of the shares of the heat and of the medians.", "The grains' walls are taken to scatter every phonon. The values by axis within one grain have the bulk crystal's tunnelling.", "An element's sites are numbered in the order in which the structure lists them.", "Wavevectors q are in the reciprocal axes of the conventional cell.", "The values leave out spin–orbit coupling.", "The remaining notes are on the crystal's structure and ground state.", "The gap in r²SCAN is typically 20 to 30% too narrow, by our tests."], "caution": "Some of these results are doubtful; see the notes after them.", "values": {"conductivity_W_per_m_K": 3.2, "conductivity_by_axis_W_per_m_K": {"a": 3.0, "b": 3.0, "c": 3.5}, "isotopically_pure_conductivity_W_per_m_K": 3.2, "conductivity_in_100_nm_grains_W_per_m_K": 2.6, "conductivity_by_axis_within_one_100_nm_grain_W_per_m_K": {"a": 2.6, "b": 2.6, "c": 2.7}, "frequency_below_which_heat_is_carried_in_100_nm_grains_cm-1": {"50%": 70, "90%": 173}, "percent_of_heat_by_the_lowest_three_branches_in_100_nm_grains": 69, "lattice_thermal_diffusivity_mm2_per_s": 1.0, "isochoric_heat_capacity_MJ_per_m3_K": 3.08, "heat_carriers": {"median_free_path_nm": 19, "median_speed_km_per_s": 3.1, "median_lifetime_ps": 5.7, "percent_of_heat_capacity_that_carries_half_the_heat": 0.56}, "frequency_below_which_heat_is_carried_cm-1": {"50%": 61, "90%": 154}, "percent_of_heat_by_frequency_cm-1": {"0 to 50": 43, "50 to 100": 38, "100 to 150": 9, "150 to 200": 4, "200 to 250": 1, "250 to 300": 1, "over 300": 5}, "percent_of_heat_by_branch": {"1": 19, "2": 34, "3": 23, "4": 3, "5": 2, "6": 1, "7 to 75": 19}, "modes_that_carry_the_most_heat": [{"branch": 2, "at": "q = (1/5, 0, 0)", "equivalent_wavevectors": 6, "frequency_cm-1": 41, "speed_km_per_s": 3.2, "lifetime_ps": 22, "percent_of_heat": 7.3}, {"branch": 3, "at": "q = (0, 0, 1/3)", "equivalent_wavevectors": 2, "frequency_cm-1": 26, "speed_km_per_s": 6.2, "lifetime_ps": 61, "percent_of_heat": 6.7}, {"branch": 2, "at": "q = (0, 1/5, 1/3)", "equivalent_wavevectors": 6, "frequency_cm-1": 43, "speed_km_per_s": 3.1, "lifetime_ps": 16, "percent_of_heat": 4.7}, {"branch": 3, "at": "q = (1/5, 0, 0)", "equivalent_wavevectors": 6, "frequency_cm-1": 70, "speed_km_per_s": 5.3, "lifetime_ps": 4.0, "percent_of_heat": 3.7}, {"branch": 2, "at": "q = (1/5, 0, 1/3)", "equivalent_wavevectors": 6, "frequency_cm-1": 42, "speed_km_per_s": 3.1, "lifetime_ps": 13, "percent_of_heat": 3.7}, {"branch": 3, "at": "q = (1/5, 0, 1/3)", "equivalent_wavevectors": 6, "frequency_cm-1": 74, "speed_km_per_s": 5.2, "lifetime_ps": 3.9, "percent_of_heat": 3.2}, {"branch": 2, "at": "q = (0, 0, 1/3)", "equivalent_wavevectors": 2, "frequency_cm-1": 14, "speed_km_per_s": 3.4, "lifetime_ps": 93, "percent_of_heat": 3.1}, {"branch": 1, "at": "q = (0, 0, 1/3)", "equivalent_wavevectors": 2, "frequency_cm-1": 14, "speed_km_per_s": 3.4, "lifetime_ps": 93, "percent_of_heat": 3.1}], "heat_capacity_weighted_anharmonic_linewidth_percent_of_frequency": 5.1, "cubic_forces_at_classical_thermal_displacements_percent_of_harmonic": 19, "four_phonon_percent_of_heat_carrying_phonons_scattering": 9, "tunnelling_percent_of_conductivity": 27}, "structure": {"cell": {"a": 6.376, "c": 26.664}, "sites": [["Sr", "6c", 0, 0, 0.3337], ["Hf", "3a", 0, 0, 0], ["Hf", "18f", 0.0022, 0.3703, 0.8848], ["O", "6c", 0, 0, 0.2362], ["O", "6c", 0, 0, 0.4296], ["O", "18f", 0.0053, 0.2785, 0.9574], ["O", "18f", 0.0129, 0.2864, 0.1367]], "relaxed_in": "r²SCAN", "starting_structure": "a calculated one from the Materials Project"}, "ground_state": {"method": "r²SCAN", "program": "dft", "energy_above_hull_meV_per_atom": 4, "magnetic_order": "none"}, "notes_on_the_results": {"notes": ["The conductivity would be 7% higher without four-phonon scattering, and unchanged in the relaxation-time approximation.", "Our own correction for the longest sound waves, which phono3py's mesh samples poorly, gives 2% of the conductivity.", "Tunnelling isn't calculated again for the mean values without four-phonon scattering, with one isotope of each element and in grains, but is held at 0.86 W/(m K).", "By the fitted force constants, the lowest optical mode at Γ is 97 cm⁻¹, moving the atoms mostly perpendicular to c, with 49% of its kinetic energy on Hf (25% on Hf1 and 23% on Hf2) and 44% on Sr; and the lowest mode of the waves that double the cell, at q = (0, 0, 3/2), is 55 cm⁻¹, moving the atoms mostly perpendicular to c, with 87% of its kinetic energy on Hf (87% on Hf2) and 13% on O.", "At 600 K its phonons are strongly damped. Heat then also shifts their frequencies, which is left out, and can change the value by a third or more.", "A separate calculation of its harmonic spectrum, by frozen waves, found no imaginary mode at its own wavevectors."]}, "run_times": {"this_property": ["Drawing of randomly displaced supercells: 2 s on 4 vCPUs (AMD EPYC).", "r²SCAN single point, 60 runs: from 21 s (100 atoms, 2 k-points) to 5.5 min (100 atoms, 4 k-points) on 4 vCPUs, summing to 85 min.", "r²SCAN DFPT permittivity and Born charges with their ground state (25 atoms, 32 k-points, further k-points of its own for the field's response): 36 s on 4 vCPUs (AMD EPYC 9R45).", "phono3py and FourPhonon, phonon Boltzmann transport with three-phonon scattering and randomly sampled four-phonon processes, after a fit of force constants to given forces (25 atoms, 225 three-phonon q-points): 5.2 min on 16 vCPUs (Intel Xeon).", "Together these used 7.1 vCPU-hours."]}}